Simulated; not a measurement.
{"formula": "Ni4Rh2Zn", "space_group": "C2/m", "property": "electric field gradients and quadrupole couplings", "method": {"name": "r²SCAN", "program": "our DFT code", "known_error": "In our tests on 74 crystals, none a known magnet or with a U, 83 quadrupole couplings lay typically 10% from the measured ones, but small ones can be far off, and in four salts with nearly degenerate d orbitals Fe's Mössbauer splittings were mostly 1.6 to 3 times too large."}, "notes": ["The gradients are for atoms at rest. Vzz is the tensor's principal value of largest size. A coupling is the size of eQVzz/h, for the isotope's tabulated quadrupole moment Q (Stone, IAEA, INDC(NDS)-0833, 2021). A site's number counts its element's sites in the structure's order.", "The gradients are those of the magnetic state, whose order, uneven filling of the orbitals or slight distortion can give a site a gradient or an asymmetry that the structure's symmetry forbids. Where it makes a site's atoms differ, the largest is given. An NQR line leaves out the hyperfine field of that order, which would split it.", "The remaining notes are on the crystal's structure and ground state.", "r²SCAN can give a metal moments that are too large, or that the real one lacks, and can choose the wrong order."], "caution": "Some of these results are doubtful; see the notes after them.", "structure": {"cell": {"a": 8.137, "b": 3.606, "c": 5.75, "beta": 97.76}, "sites": [["Ni", "4i", 0.1439, 0, 0.4302], ["Ni", "4i", 0.2867, 0, 0.8516], ["Rh", "4i", 0.423, 0, 0.2845], ["Zn", "2a", 0, 0, 0]], "relaxed_in": "r²SCAN", "starting_structure": "a calculated one from the Alexandria database"}, "values": {"sites": {"Ni1": {"Vzz_1e21_V_per_m2": -0.84, "asymmetry": 0.76, "isotope": "61Ni", "quadrupole_coupling_size_MHz": 3.29, "highest_NQR_line_MHz": 1.8}, "Ni2": {"Vzz_1e21_V_per_m2": -1.17, "asymmetry": 0.53, "isotope": "61Ni", "quadrupole_coupling_size_MHz": 4.57, "highest_NQR_line_MHz": 2.39}, "Rh": {"Vzz_1e21_V_per_m2": -2.72, "asymmetry": 0.45}, "Zn": {"Vzz_1e21_V_per_m2": 2.65, "asymmetry": 0.19, "Vzz_axis": "at 45° to its shortest bond (to Ni)", "isotope": "67Zn", "quadrupole_coupling_size_MHz": 7.81, "highest_NQR_line_MHz": 2.33}}}, "ground_state": {"method": "r²SCAN", "program": "our DFT code", "energy_above_hull_meV_per_atom": 54, "magnetic_order": "ferromagnetic"}, "notes_on_the_results": {"notes": ["The gradient at Ni1 and Ni2 is less sure than the known error says. In our repeats of gradients over 0.3 × 10²¹ V/m² that passed our other checks, our DFT code's and VASP's sizes differed by over a quarter at 17 of 48 sites of Ni and 12 of 44 of Ir, against 4% of all others.", "At Ni1, Ni2 and Rh, a coarser mesh of k-points may change the gradient by up to a quarter, or by 0.04 × 10²¹ V/m² where it is small.", "The remaining notes are on the crystal's structure and ground state.", "The ground state leaves out spin–orbit coupling, which is strong on Rh, and can change or remove the moments, and with them the order and any gap."]}, "run_times": {"this_property": ["Our DFT code, r²SCAN single point with electric field gradients, 2 runs (7 atoms, spin-polarised): 52 s (2,400 k-points) and 3.3 min (4,704 k-points) on 16 vCPUs (AMD EPYC)."]}}